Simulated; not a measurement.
{"formula": "BaSrCrO4", "space_group": "P2_1/m", "property": "band gap", "method": {"name": "HSE06, without phonons or spin–orbit coupling", "program": "dft", "known_error": "In our tests on 44 magnetic insulators of 3d metals, HSE06 missed the measured gap, mostly an edge of absorption, by 0.7 eV on average, and was usually too wide."}, "notes": ["Whether the gap is direct is judged in the zone of the magnetic cell, which is twice as large as the crystal's primitive cell and folds its bands.", "Excitations within a partly filled d shell can absorb light far below this gap.", "The remaining notes are on the crystal's structure and ground state.", "r²SCAN+U can choose the wrong magnetic order, or give one to a crystal that really has none."], "caution": "The crystal's structure or ground state is in some doubt; see the notes after the results.", "structure": {"cell": {"a": 5.899, "b": 5.859, "c": 7.255, "beta": 108.8}, "sites": [["Ba", "2e", 0.2108, 0.25, 0.4308], ["Sr", "2e", 0.3039, 0.25, 0.9613], ["Cr", "2e", 0.7498, 0.25, 0.8123], ["O", "2e", 0.9173, 0.25, 0.0597], ["O", "2e", 0.9351, 0.25, 0.6623], ["O", "4f", 0.4571, 0.5191, 0.2384]], "relaxed_in": "r²SCAN+U (U = 1 eV on Cr)", "starting_structure": "a calculated one from the Alexandria database"}, "values": {"band_gap_eV": 3.53, "gap_type": "indirect", "least_direct_gap_eV": 3.57, "sizes_of_the_largest_moments_within_atomic_spheres_μB": {"Cr": 1.5}}, "ground_state": {"method": "r²SCAN+U", "program": "dft", "energy_above_hull_meV_per_atom": 49, "band_gap_eV": 2.06, "magnetic_order": "antiferromagnetic", "kind_of_order_is_decided_in_this_method": false}, "notes_on_the_results": {"notes": ["The remaining notes are on the crystal's structure and ground state.", "The magnetic order is undecided, since the lowest states are too close to rank with confidence.", "The gap depends on the order: in r²SCAN+U and on the same k-points, another state, with a net moment of 2.0 μB per formula unit, has a gap that is 0.19 eV narrower."]}, "run_times": {"this_property": ["HSE06 single point with band energies (28 atoms, 18 k-points, bands at 6 k-points, spin-polarised): 75 s on 16 vCPUs (AMD EPYC)."]}}